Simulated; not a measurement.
{"formula": "C6H11NO2", "space_group": "P-1", "property": "spin–orbit splittings at the band edges", "method": {"name": "r²SCAN with spin–orbit coupling", "program": "dft", "known_error": "In our tests on 11 semiconductors with no atom heavier than tellurium, r²SCAN's split-off energies were typically 5% under the measured ones (in Carrier and Wei, arXiv:cond-mat/0403409), while its gaps are usually too narrow, and its spin splittings have had only one test against measurement (Sakano et al., arXiv:1205.3005)."}, "notes": ["The bands, and so the gap, were made self-consistent with spin–orbit coupling, with no atom moved.", "The crystal has an inversion, which with time reversal keeps every level twofold, so no band's spins are split.", "Coordinates of k are in the reciprocal axes of the conventional cell.", "The remaining notes are on the crystal's structure and ground state.", "In a crystal of molecules, the gap in r²SCAN+rVV10 was typically 35 to 45% narrower than by G₀W₀ in our tests."], "structure": {"cell": {"a": 5.034, "b": 6.317, "c": 10.83, "alpha": 96.9, "beta": 102.04, "gamma": 114.11}, "sites": [["C", "2i", -0.027, 0.3009, 0.2633], ["C", "2i", 0.0593, 0.7992, 0.8777], ["C", "2i", 0.1194, 0.57, 0.2701], ["C", "2i", 0.1716, 0.2325, 0.3614], ["C", "2i", 0.2281, 0.375, 0.0925], ["C", "2i", 0.3551, 0.6104, 0.195], ["H", "2i", 0.0566, 0.3847, 0.7788], ["H", "2i", 0.0836, 0.9806, 0.8924], ["H", "2i", 0.1021, 0.6946, 0.4562], ["H", "2i", 0.1765, 0.3998, -0.0062], ["H", "2i", 0.2452, 0.7542, 0.7151], ["H", "2i", 0.2625, 0.8029, 0.9406], ["H", "2i", 0.3161, 0.9017, 0.389], ["H", "2i", 0.3939, 0.304, 0.1008], ["H", "2i", 0.3951, 0.7666, 0.1539], ["H", "2i", 0.4482, 0.7141, 0.4505], ["H", "2i", 0.43, 0.3554, 0.7371], ["O", "2i", 0.1886, 0.2913, 0.4799], ["O", "2i", 0.3092, 0.1244, 0.3209], ["N", "2i", 0.2567, 0.7277, 0.4019]], "relaxed_in": "r²SCAN+rVV10", "starting_structure": "a measured one from the Crystallography Open Database"}, "values": {"r²SCAN_gap_without_the_coupling_eV": 5.35, "r²SCAN_gap_with_the_coupling_eV": 5.35, "valence_top_at": "near k = (0.39, 0.02, 0.08)", "conduction_bottom_at": "near k = (0.44, −0.08, 0)", "valence_spin_splitting_meV": 0, "valence_spin_splitting_coefficient_α_eV_Å": 0, "conduction_spin_splitting_meV": 0, "conduction_spin_splitting_coefficient_α_eV_Å": 0}, "ground_state": {"method": "r²SCAN+rVV10", "program": "dft", "energy_above_hull_meV_per_atom": 87, "magnetic_order": "none"}, "notes_on_the_results": {"notes": ["Without the coupling, neither edge is a threefold level that lies clear of the other bands, so no split-off energy is given.", "The remaining notes are on the crystal's structure and ground state.", "Its volume ends 7% smaller than in the measured structure from which it began. The calculation leaves out thermal and zero-point expansion."]}, "run_times": {"this_property": ["r²SCAN single point, 2 runs (40 atoms): 5 s (40 k-points) and 11 s (140 k-points) on 16 vCPUs (AMD EPYC).", "r²SCAN single point with band energies, 3 runs (40 atoms, 40 k-points): from 7 s (bands at 15 k-points) to 11 s (bands at 142 k-points) on 16 vCPUs (AMD EPYC), summing to 28 s.", "r²SCAN+SOC single point with band energies (40 atoms, 40 k-points, with a search for the band edges over many further k-points): 17 s on 16 vCPUs (AMD EPYC).", "Together these used 16 vCPU-minutes."]}}